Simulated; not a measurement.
{"formula": "KNi2P2", "space_group": "C2/m", "property": "electric field gradients and quadrupole couplings", "method": {"name": "r²SCAN", "program": "our DFT code", "known_error": "In our tests on 74 crystals, 83 quadrupole couplings of various elements lay typically 10% from the measured ones, and within 25% four times in five, though small ones can be far off."}, "notes": ["The gradients are for atoms at rest. Vzz is the tensor's principal value of largest size. A coupling is the size of eQVzz/h, for the isotope's tabulated quadrupole moment Q (Stone, IAEA, INDC(NDS)-0833, 2021).", "The gradient at Ni is less sure than the known error says. In our repeats of gradients over 0.3 × 10²¹ V/m² that passed our other checks, our DFT code's and VASP's sizes differed by over a quarter at 17 of 48 sites of Ni and 12 of 44 of Ir, against 4% of all others."], "caution": "Some of these results are doubtful; see the notes after them.", "values": {"sites": {"K": {"Vzz_1e21_V_per_m2": 1.89, "asymmetry": 0.53, "Vzz_axis": "along b", "isotope": "39K", "quadrupole_coupling_size_MHz": 2.76, "highest_NQR_line_MHz": 1.44}, "Ni": {"Vzz_1e21_V_per_m2": 3.04, "asymmetry": 0.99, "isotope": "61Ni", "quadrupole_coupling_size_MHz": 11.9, "highest_NQR_line_MHz": 6.85}, "P": {"Vzz_1e21_V_per_m2": 5.88, "asymmetry": 0.17}}}, "structure": {"cell": {"a": 5.05, "b": 6.198, "c": 6.377, "beta": 108.73}, "sites": [["K", "2a", 0, 0, 0], ["Ni", "4h", 0, 0.203, 0.5], ["P", "4i", 0.3717, 0, 0.638]], "relaxed_in": "r²SCAN", "starting_structure": "a calculated one from the Alexandria database"}, "ground_state": {"method": "r²SCAN", "program": "our DFT code", "energy_above_hull_meV_per_atom": 0, "magnetic_order": "none"}, "notes_on_the_results": {"notes": ["At Ni and P, a coarser mesh of k-points may change the gradient by up to a quarter, or by 0.04 × 10²¹ V/m² where it is small.", "Where the asymmetry is near 1, Vzz's sign and axis say little."]}, "run_times": {"this_property": ["Our DFT code, r²SCAN single point with electric field gradients, 2 runs (5 atoms): 9 s (2,160 k-points) and 22 s (3,888 k-points) on 16 vCPUs (Intel Xeon)."]}}